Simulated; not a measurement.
{"formula": "URu3B2", "space_group": "P6/mmm", "property": "Bader charges", "method": {"name": "r²SCAN, with Bader's analysis of the density", "program": "our DFT code", "known_error": "In our tests on over 100 crystals, our DFT code's and VASP's mean charges of an element differed by 0.01 e in the median, and by about 0.3 e at most, in perchlorates, where our DFT code's match a calculation with all the electrons."}, "notes": ["A Bader charge is not an oxidation state: in a salt it's usually smaller, and in an alloy it also counts how the atoms share the space.", "Our own script averages the atoms' charges, and gives any maximum of the density on a bond between two like atoms of a non-metal or metalloid to those atoms.", "Electrons between the atoms, as in an electride, count as an atom's unless the density has a maximum there.", "The values leave out spin–orbit coupling.", "The remaining notes are on the crystal's structure and ground state.", "A partly filled 5f shell has several states in r²SCAN, and a calculation can end in one that is up to 0.1 eV per atom above the lowest, with another gap and another ranking of the magnetic orders. In our tests, r²SCAN's volumes for metals with moments on uranium ran from 4% too small to 7% too large.", "DFT can miss strong correlation in the 5f bands of uranium, so the real states at the Fermi level may be quite different.", "r²SCAN can give a metal moments that are too large, or that the real one lacks, and can choose the wrong order."], "caution": "The crystal's structure or ground state is in some doubt; see the notes after the results.", "values": {"mean_charges_e": {"U": 1.37, "Ru": -0.28, "B": -0.27}, "mean_basin_volumes_Å3": {"U": 18.5, "Ru": 14.6, "B": 7.5}}, "structure": {"cell": {"a": 5.472, "c": 2.982}, "sites": [["U", "1a", 0, 0, 0], ["Ru", "3g", 0.5, 0, 0.5], ["B", "2c", "1/3", "2/3", 0]], "relaxed_in": "r²SCAN", "starting_structure": "a calculated one from the Materials Project"}, "ground_state": {"method": "r²SCAN", "program": "our DFT code", "energy_above_hull_meV_per_atom": 0, "magnetic_order": "ferromagnetic"}, "notes_on_the_results": {"notes": ["The remaining notes are on the crystal's structure and ground state.", "The ground state's moments on uranium are the spins alone, without the orbital moments that spin–orbit coupling brings. The real moments on uranium, and their order, may be quite different, and in many such metals they vanish.", "Spin–orbit coupling takes the ground state's density of states at the Fermi level from 0.54 to 0.43 per eV per atom."]}, "run_times": {"this_property": ["Our DFT code, r²SCAN single point with Bader charges (6 atoms, 1,700 k-points, spin-polarised): 59 s on 4 vCPUs (AMD EPYC)."]}}